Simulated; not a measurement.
{"formula": "Y4PdAg", "space_group": "F-43m", "property": "Bader charges", "method": {"name": "r²SCAN, with Bader's analysis of the density", "program": "our DFT code", "known_error": "In our tests on over 100 crystals, our DFT code's and VASP's mean charges of an element differed by 0.01 e in the median, and by about 0.3 e at most, in perchlorates, where our DFT code's match a calculation with all the electrons."}, "notes": ["Sites are numbered by element in the order of the structure's list, and are given only where an element's atoms differ by 0.05 e or more.", "A Bader charge is not an oxidation state: in a salt it's usually smaller, and in an alloy it also counts how the atoms share the space.", "Our own script averages the atoms' charges, and gives any maximum of the density on a bond between two like atoms of a non-metal or metalloid to those atoms.", "Electrons between the atoms, as in an electride, count as an atom's unless the density has a maximum there."], "structure": {"cell": {"a": 13.578}, "sites": [["Y", "16e", 0.108, 0.108, 0.108], ["Y", "24f", 0.3155, 0, 0], ["Y", "24g", 0.5616, 0.25, 0.25], ["Pd", "16e", 0.8959, 0.8959, 0.8959], ["Ag", "16e", 0.3325, 0.3325, 0.3325]], "relaxed_in": "r²SCAN", "starting_structure": "a calculated one from the Alexandria database"}, "values": {"mean_charges_e": {"Y": 1.17, "Pd": -2.53, "Ag": -1.73}, "charges_of_unlike_sites_e": {"Y1": 1.4, "Y2": 0.98, "Y3": 1.22}, "mean_basin_volumes_Å3": {"Y": 20.9, "Pd": 34.8, "Ag": 33.8}, "electrons_outside_the_atoms_per_formula_unit": 0.43}, "ground_state": {"method": "r²SCAN", "program": "our DFT code", "energy_above_hull_meV_per_atom": 3, "magnetic_order": "none"}, "notes_on_the_results": {"notes": ["The density has maxima away from the nuclei, whose 0.43 electrons per formula unit belong to no atom.", "The basins leave out 3% of the cell, where the density is under 0.001 electrons per bohr³ or belongs to no atom."]}, "run_times": {"this_property": ["Our DFT code, r²SCAN single point with Bader charges (24 atoms, 5×5×5 k-mesh): 96 s on 4 vCPUs (Intel Xeon)."]}}